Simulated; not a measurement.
{"property": "adsorption energy", "adsorbate": "H", "adsorbate_name": "hydrogen atom", "adsorbate_formula": "H", "surface": "TiN(111), with a full layer of NH in the places of the next N", "series": ["Adsorption of single atoms on TiN(111), with a full layer of NH in the places of the next N, changing the element", "Adsorption of H on NHx-ended nitrides, changing the nitride", "Adsorption of H on TiN(111), changing how the surface is ended"], "definition": "The energy of the slab with one adsorbate, less those of the relaxed clean slab and the free adsorbate, so that a negative one means binding. It has no zero-point, thermal or spin–orbit term.", "method": "Plane-wave PAW DFT, with a dipole correction and Gaussian smearing of 0.2 eV, extrapolated to none. r²SCAN+rVV10 relaxed the slabs at a cutoff of 570 eV with a shifted 2×2 mesh, and their energies are single points with a shifted 3×3 mesh. rev-vdW-DF2, vdW-DF2 and RPBE each relaxed the lowest structure and its references again, with no search of its own (so a looser form may be lower in it) and with the slab scaled to its own lattice, at 510 eV (570 for vdW-DF2). The free adsorbate is in a box, at Γ with 0.01 eV of smearing. The DFT code's cutoffs are the middle of a smooth edge, and its single points have its search for lower electronic states. The slab's runs have no spin, and that with the adsorbate was tested for a magnetic state.", "slab": "The slab was cut from the bulk crystal, with 7 atomic layers, of which 4 are Ti. The lowest 3 are held at the bulk's places. A held layer of O covers its back. Its cell has 48 Ti, 48 N, 12 H and 12 O, and one adsorbate on one side, which is 1.08 per nm².", "search": "The learned potential PET-MAD with D3 and another learned potential proposed poses from 128 starts and 24 further moves. DFT took a few steps in 5 trials, and went on to relax 1. The search didn't look for reactions with the surface or for sites beneath it, which may lie lower. Starts were put in contact, so a barrier may lie between the gas and a structure here.", "known_errors": "This sort of face wasn't checked against measurements. On others r²SCAN+rVV10 mostly bound small adsorbates too strongly, with mean errors of 23% for atoms, radicals and CO on bare metals, 31% for other molecules there and 41% on bare conducting compounds. Against the RPA on its own structures, on Cu, Ru, Mo and TiN, r²SCAN+rVV10 bound molecules more strongly by 0.42 eV on average (44%, in 38 cases), and atoms and radicals by 0.45 eV (12%, in 17). rev-vdW-DF2 did so by 21% and 13%. In 70 random cases, two searches that were at least as thorough as this one differed by over 0.05 eV in five (by up to 1.2 eV, or about 50%), and in a sixth only one of them found a minimum with the molecule whole. So a lower structure is missed in a few per cent or more. In 25 cases, 1.3 to 2 times the area moved the energy by 0.02 eV on average (1%), and 0.19 at most. On ten metallic faces two more held layers moved CO's and O's energies by 0.06 eV on average (2%), and by 0.13 at most.", "notes": ["The full, ordered layer is an idealised ending."], "adsorption_energy_eV": {"r²SCAN+rVV10": -2.1, "rev-vdW-DF2": -2.25, "vdW-DF2": -2.01, "RPBE": -1.98}, "agreement": "The 4 functionals agree on the sign. They span 0.27 eV, or 13% of r²SCAN+rVV10's value.", "the_same_from_half_of_H2_eV": {"r²SCAN+rVV10": 0.23, "rev-vdW-DF2": 0.18, "vdW-DF2": 0.44, "RPBE": 0.3}, "in_r²SCAN+rVV10": {"geometry": {"about": "A bond here is a distance within 0.4 Å of the sum of two covalent radii, or 0.3 Å with H.", "binding": "It is bonded to 1 N of the surface.", "bonds_to_the_surface": {"adsorbate H to surface N (which had bonds to 1 H and 3 Ti)": {"ang": [1.02], "bond_index_ICOBI": [0.84]}}, "height_of_its_lowest_H_over_the_outermost_N_ang": 0.81, "largest_move_in_the_slab_but_for_H_ang": {"N": 0.23}, "shortest_distance_to_its_periodic_images_ang": 10.35}, "parts_of_the_energy_eV": {"straining_the_slab": 1.02, "joining_the_two_in_those_shapes": -3.12}, "rVV10's_term_within_the_whole_eV": -0.04, "bader_charges_e": {"net_on_the_adsorbate's_atoms": 0.38, "at_its_closest_bonds_before_and_after": {"surface N (which had bonds to 1 H and 3 Ti)": [-1.45, -1.41]}}, "work_function_clean_and_covered_eV": [2.49, 2.37], "moments_muB": {"free_adsorbate": 1.0, "clean_slab": 0.0, "slab_with_the_adsorbate": 0.0, "of_which_on_the_adsorbate_by_hirshfeld": 0.0}, "vibrations": {"about": "Harmonic and unscaled. The slab is fixed. Modes against the surface are rough, and those under 100 cm⁻¹ aren't listed.", "adsorbed_per_cm": [3333, 1092, 508], "change_of_zero_point_energy_on_adsorption_eV": 0.31}, "structure": {"about": "In Å, from the slab's nearest atom, with z along the outward normal.", "cell_ang": [[10.347, 0.0, 0.0], [-5.174, 8.961, 0.0], [0.0, 0.0, 27.0]], "adsorbate": ["H -0.71 -0.38 0.62"], "nearest_atoms_of_the_slab": ["N 0.00 0.00 0.00", "H 0.67 0.45 0.62", "H -2.75 -1.42 0.81", "Ti -1.82 0.11 -1.33", "N -2.62 -1.39 -0.20", "H -0.03 -2.91 0.81", "Ti 0.84 -1.45 -1.31", "H -2.64 1.57 0.81", "N -0.04 -2.91 -0.21", "N -2.63 1.58 -0.21", "Ti 0.83 1.64 -1.33", "N -0.90 -1.40 -2.50", "Ti -1.77 -2.89 -1.27", "H 2.53 -1.43 0.81", "N 2.55 -1.41 -0.21", "H -0.04 3.07 0.81", "N -0.05 3.08 -0.20", "N -0.91 1.58 -2.51", "N 2.52 1.58 -0.20", "H 2.60 1.67 0.81"]}}, "as_the_other_functionals_relaxed_it": {"rev-vdW-DF2": {"lattice_longer_by_percent": 0.1, "bond_from_its_H_to_N_ang": 1.03}, "vdW-DF2": {"lattice_longer_by_percent": 2.5, "bond_from_its_H_to_N_ang": 1.02}, "RPBE": {"lattice_longer_by_percent": 1.2, "bond_from_its_H_to_N_ang": 1.02}}, "orbital_levels_from_the_vacuum_eV": {"about": "An empty level within 1.2 eV of the vacuum is left out.", "r²SCAN+rVV10": {"free_adsorbate": {"highest_filled": -7.98}}}, "runs_below": "They are those on the slab with its adsorbate, and any that ran out of memory. The references' had like inputs, and are left out with their warnings. The first steps were stopped after six on purpose, which the DFT code can call a failure.", "run_times": ["relaxations with a learned potential, and not DFT, 2 runs (121 atoms): 1 to 8 s each on one shared H100.", "anneals by molecular dynamics, and relaxations with a learned potential, and not DFT (121 atoms): 36 s on one shared H100.", "search for poses with the learned potential PET-MAD-S 1.6.0 and D3 (121 atoms): 453 s on 16 vCPUs (AMD EPYC).", "r²SCAN+rVV10 first steps from several poses in the DFT code, 2 runs (121 atoms): 118 to 500 s each on 8 vCPUs (AMD EPYC).", "r²SCAN+rVV10 forces at displaced structures, for vibrations, in the DFT code (121 atoms): 237 s on 8 vCPUs (AMD EPYC).", "r²SCAN+rVV10 single point (121 atoms): 522 s on 16 vCPUs (AMD EPYC).", "rev-vdW-DF2 relaxation (121 atoms): 109 s on 8 vCPUs (AMD EPYC).", "rev-vdW-DF2 single point (121 atoms): 92 s on 8 vCPUs (AMD EPYC).", "vdW-DF2 relaxation (121 atoms): 101 s on 8 vCPUs (AMD EPYC).", "vdW-DF2 single point (121 atoms): 93 s on 8 vCPUs (AMD EPYC).", "RPBE relaxation (121 atoms): 95 s on 8 vCPUs (AMD EPYC).", "RPBE single point (121 atoms): 75 s on 8 vCPUs (AMD EPYC)."]}